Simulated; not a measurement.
{"formula": "Nb4Mn5Al", "space_group": "P4/mmm", "property": "plasma frequency and Fermi velocity", "method": {"name": "r²SCAN", "program": "The DFT code and BoltzTraP2 26.3.1", "known_error": "In our tests on 28 metals, its plasma frequencies missed the measured ones by 13% in the median and were mostly too high, most of all in the magnets Fe and FeSn, at 1.7 and 2.6 times the measured."}, "notes": ["BoltzTraP2 interpolated the bands from 344 irreducible k-points. The sums over the Fermi surface are at 300 K, without spin–orbit coupling. The plasma frequency is Drude's, unscreened. All electrons are taken to have one mean free path λ, which isn't calculated. Correlations that make electrons heavier are left out.", "These are the figures of the magnetic order that is given, and can change much with that order.", "The remaining notes are on the crystal's structure and ground state.", "r²SCAN can give a metal moments that are too large, or that the real one lacks, and can choose the wrong order.", "r²SCAN's large moments on Mn made several metals' volumes over 5% too large in our tests."], "caution": "The crystal's structure or ground state is in some doubt; see the notes after the results.", "structure": {"cell": {"a": 3.056, "c": 15.652}, "sites": [["Nb", "2g", 0, 0, 0.0973], ["Nb", "2g", 0, 0, 0.2918], ["Mn", "1c", 0.5, 0.5, 0], ["Mn", "2h", 0.5, 0.5, 0.1955], ["Mn", "2h", 0.5, 0.5, 0.4012], ["Al", "1b", 0, 0, 0.5]], "relaxed_in": "r²SCAN", "starting_structure": "a calculated one from the Alexandria database"}, "values": {"plasma_frequency_eV": 3.43, "rms_fermi_velocity_1e5_m_per_s": 4.08, "resistivity_times_mean_free_path_1e-16_ohm_m2": 19.2, "lowest_plasma_frequency_eV": 1.85, "highest_plasma_frequency_eV": 4.0, "resistivity_times_mean_free_path_along_best_axis_1e-16_ohm_m2": 14.4, "resistivity_times_mean_free_path_along_worst_axis_1e-16_ohm_m2": 56.5, "spin_polarisation_of_current_percent": 2}, "ground_state": {"method": "r²SCAN", "program": "dft", "energy_above_hull_meV_per_atom": 104, "magnetic_order": "ferromagnetic", "kind_of_order_is_decided_in_this_method": false}, "notes_on_the_results": {"notes": ["The plasma frequency is 4.00 eV in the ab plane and 1.85 along c, with a root mean square of 3.43.", "The resistivity times λ is 14.4 × 10⁻¹⁶ Ω m² in the ab plane and 56.5 along c, with a harmonic mean of 19.2.", "The mean plasma frequency is 2.45 eV for the majority spin and 2.40 eV for the minority spin, which add in squares. In these sums the two spins have 0.25 and 0.14 states per eV and atom, with root-mean-square velocities of 3.66 and 4.73 × 10⁵ m/s. With one relaxation time, the current's spin polarisation is 2%, in favour of the majority spin.", "The remaining notes are on the crystal's structure and ground state.", "The magnetic order is undecided, since the lowest states are too close to rank with confidence."]}, "run_times": {"this_property": ["r²SCAN single point with band energies, 5 runs (10 atoms, 576 k-points, spin-polarised): from 14 s (bands at 63 k-points) to 26 s (bands at 320 k-points) on 16 vCPUs, summing to 1.7 min.", "BoltzTraP2, band interpolation and Boltzmann transport, 3 runs (10 atoms): from 6 s (14 bands, 63 irreducible k-points) to 7 s (15 bands, 344 irreducible k-points) on 4 vCPUs (Intel Xeon), summing to 20 s.", "Together these used 29 vCPU-minutes."]}}